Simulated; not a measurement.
{"formula": "Li3Ni2(CO3)4", "space_group": "P1", "property": "magnetic ground state among collinear orders", "method": {"name": "r²SCAN+U (U = 2.4 eV on Ni)", "program": "dft", "known_error": "On oxides and halides with a U in our tests, it told rightly whether a magnet has a net moment or is an antiferromagnet in 158 of 184, missed measured ordered moments by 0.3 μB on average, and gave an order to 10 of 11 that really have none. Its competing phases and elements may have used any of our builds. Put on one zero, their energies agreed within 0.13 meV per atom in nine of ten, but about one magnetic run in fifty ended in another state."}, "notes": ["The moments are spins alone, and a site's is that within a sphere whose radius is about 0.4 of its atom's shortest bond.", "A label such as Ni1 counts that element's sites, in the structure's order.", "In our tests on oxides of divalent Mn or Ni, the gap in r²SCAN with a U was mostly too narrow, by up to 1.8 eV."], "caution": "Some of these results are doubtful; see the notes after them.", "values": {"magnetic_order": "antiferromagnetic", "kind_of_order_is_decided_in_this_method": true, "net_moment_μB_per_formula_unit": 0.0, "site_moments_μB": {"Ni1": [1.7, -1.7], "Ni2": [1.17, -1.17], "O1": [0.03, -0.03], "O2": [0.05, -0.05], "O3": [0.04, -0.04], "O4": [0.05, -0.05], "O5": [0.03, -0.03], "O7": [0.03, -0.03], "O8": [0.08, -0.08], "O9": [0.03, -0.03], "O10": [0.04, -0.04], "O12": [0.04, -0.04]}, "list_of_orders": [{"order": "the ground state's order (spins opposed in none of the Ni1–Ni2 pairs at 4.87 Å, all at 4.92 Å, all at 4.94 Å and none of the Ni1–Ni1 pairs at 5.00 Å)", "energy_meV_per_magnetic_atom": -1.6}, {"order": "spins opposed in none of the Ni1–Ni2 pairs at 4.87 Å, all at 4.92 Å, all at 4.94 Å and all of the Ni1–Ni1 pairs at 5.00 Å", "energy_meV_per_magnetic_atom": -1.5}, {"order": "spins opposed in all of the Ni1–Ni2 pairs at 4.87 Å, none at 4.92 Å, all at 4.94 Å and none of the Ni1–Ni1 pairs at 5.00 Å", "energy_meV_per_magnetic_atom": -1.3}, {"order": "parallel spins", "energy_meV_per_magnetic_atom": 0}]}, "structure": {"cell": {"a": 5.003, "b": 6.218, "c": 7.666, "alpha": 90.16, "beta": 89.56, "gamma": 69.3}, "sites": [["Li", "1a", 0, 0, 0], ["Li", "1a", 0.0094, 0.5019, 0.5953], ["Li", "1a", 0.7092, 0.2151, 0.4813], ["Ni", "1a", 0.3586, 0.3631, 0.0387], ["Ni", "1a", 0.3601, 0.855, 0.5453], ["C", "1a", 0.2101, 0.2222, 0.3033], ["C", "1a", 0.231, 0.7286, 0.2864], ["C", "1a", 0.5077, -0.0113, 0.7984], ["C", "1a", 0.5176, 0.4815, 0.7727], ["O", "1a", 0.0788, 0.2249, 0.1611], ["O", "1a", 0.089, 0.7406, 0.4315], ["O", "1a", 0.109, 0.188, 0.4533], ["O", "1a", 0.147, 0.6924, 0.1397], ["O", "1a", 0.269, 0.4619, 0.7826], ["O", "1a", 0.2707, 0.9482, 0.7874], ["O", "1a", 0.4444, 0.2634, 0.2957], ["O", "1a", 0.4624, 0.7716, 0.3107], ["O", "1a", 0.6025, 0.0373, 0.9372], ["O", "1a", 0.6121, 0.5232, 0.6219], ["O", "1a", 0.6386, 0.9687, 0.6483], ["O", "1a", 0.6639, 0.4545, 0.9094]], "relaxed_in": "r²SCAN+U (U = 2.4 eV on Ni)", "starting_structure": "a calculated one from the Alexandria database"}, "ground_state": {"method": "r²SCAN+U", "program": "dft", "energy_above_hull_meV_per_atom": 88}, "notes_on_the_results": {"notes": ["By their coarse meshes of k-points, the list's energies can be several meV off.", "Spins are parallel out to 4.87 Å, and opposed in all of the Ni1–Ni2 pairs at 4.92 Å and in all at 4.94 Å. The spins form alternating (011) layers, 4.6 Å apart.", "This is the lowest state found from 17 collinear starts. The list's distances and energies, per Ni, are from rougher runs with fewer k-points, on the structure relaxed from parallel spins. With the full k-points, and relaxed only where that promised a gain, this state lies 1.6 meV per Ni below parallel spins. Relaxing this order promised next to no gain, so its structure is the one to which the parallel start relaxed. The list leaves out further states, from −1.2 up.", "The electrons with a U may settle in several states, and this is the lowest that a search found in this cell."]}}